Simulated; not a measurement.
{"formula": "Ca5Mg4In", "space_group": "P4/mmm", "property": "electric field gradients and quadrupole couplings", "method": {"name": "r²SCAN", "program": "dft", "known_error": "In our tests on 74 crystals, 83 quadrupole couplings of various elements lay typically 10% from the measured ones, and within 25% four times in five, though small ones can be far off."}, "notes": ["The gradients are for atoms at rest. Vzz is the tensor's principal value of largest size. A coupling is the size of eQVzz/h, for the isotope's tabulated quadrupole moment Q (Stone, IAEA, INDC(NDS)-0833, 2021). A site's number counts its element's sites in the structure's order.", "Spin–orbit coupling is left out, which can move the gradients at and beside In. In our tests it moved some heavy elements' by next to nothing, and Bi's in Bi₂Se₃ by over half."], "caution": "Some of these results are doubtful; see the notes after them.", "values": {"sites": {"Ca1": {"Vzz_1e21_V_per_m2": -0.06, "asymmetry": 0.0, "isotope": "43Ca", "quadrupole_coupling_size_MHz": 0.061, "highest_NQR_line_MHz": 0.013}, "Ca2": {"Vzz_1e21_V_per_m2": -0.25, "asymmetry": 0.0, "isotope": "43Ca", "quadrupole_coupling_size_MHz": 0.249, "highest_NQR_line_MHz": 0.053}, "Ca3": {"Vzz_1e21_V_per_m2": 0.02}, "Mg1": {"Vzz_1e21_V_per_m2": 0.0}, "Mg2": {"Vzz_1e21_V_per_m2": 0.26, "asymmetry": 0.0, "isotope": "25Mg", "quadrupole_coupling_size_MHz": 1.24, "highest_NQR_line_MHz": 0.371}, "In": {"Vzz_1e21_V_per_m2": -4.52, "asymmetry": 0.0, "Vzz_axis": "along c", "isotope": "115In", "quadrupole_coupling_size_MHz": 84.3, "highest_NQR_line_MHz": 14.1}}}, "structure": {"cell": {"a": 3.933, "c": 19.782}, "sites": [["Ca", "1a", 0, 0, 0], ["Ca", "2g", 0, 0, 0.2033], ["Ca", "2g", 0, 0, 0.4061], ["Mg", "2h", 0.5, 0.5, 0.1014], ["Mg", "2h", 0.5, 0.5, 0.3042], ["In", "1d", 0.5, 0.5, 0.5]], "relaxed_in": "r²SCAN", "starting_structure": "a calculated one from the Alexandria database"}, "ground_state": {"method": "r²SCAN", "program": "dft", "energy_above_hull_meV_per_atom": 47, "magnetic_order": "none"}, "notes_on_the_results": {"notes": ["At In, a coarser mesh of k-points changes the gradient by 5%.", "By Löwdin's projections, In's p orbital along the axis of Vzz holds 1.07 electrons, and the two across it 0.81 each on average. These counts move charge from anions to cations, so they compare only between sites with like neighbours, and to about 0.03 electron. In our tests such counts followed large changes of a gradient, but not always those of about 10%.", "At Mg1, Vzz is under 0.005 in size, and is counted as zero.", "At Ca1, Ca2, Ca3 and Mg2, a coarser mesh of k-points may change the gradient by up to a quarter, or by 0.04 × 10²¹ V/m² where it is small.", "At Ca3 the asymmetry comes out as 0.00, and 43Ca's coupling and highest NQR line as 0.02 and 0.004 MHz. Only Vzz is given as a value, and it shows only that the gradient is near zero, since in a metal so small a one may be mostly the k-mesh's noise."]}, "run_times": {"this_property": ["r²SCAN single point with electric field gradients, 2 runs (10 atoms): 9 s (676 k-points) and 17 s (1,350 k-points) on 16 vCPUs (AMD EPYC).", "r²SCAN single point (10 atoms, 324 k-points): 18 s on 4 vCPUs (AMD EPYC).", "Together these used 8.1 vCPU-minutes."]}}